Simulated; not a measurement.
{"subject": "Diffusion of one Zn adatom on Ta(110)", "series": ["Adatoms on Ta(110), in which the adatom changes", "Zn adatoms on metals' bcc (110) faces, in which the substrate's metal changes"], "substrate": "The cell has Ta₆₄ and one adatom, in 11.41 × 11.41 Å at 109°, and is 22.5 Å high. It was cut from the bcc crystal (a = 3.294 Å in r²SCAN+rVV10), with close-packed rows along x, and its lowest 32 atoms are held. The clean slab was relaxed in each semilocal method, also from one random shake, which found nothing lower by over 0.02 eV. No other reconstruction was tried, whatever the real face does.", "method": {"r²SCAN+rVV10": "Plane-wave PAW in the DFT code, with a cutoff of 450 eV (the middle of a smooth one), 3 × 3 k-points centred on Γ, Gaussian smearing of 0.15 eV extrapolated to zero, and a dipole correction. Sites and saddles were run without spin, unless a test of each found a lower magnetic state. Each site and saddle is converged to 0.03 eV/Å on DFT's own forces, and each saddle's DFT curvature along its path is negative or nearly zero, unless a doubt says otherwise. Forces had an SCF tolerance of 1e-6 eV an atom, which is looser than the default. Each energy had the default, and the program's search for lower electronic states.", "PBEsol": "Converged in the same way at its own lattice constant (-0.4%), with a cutoff of 420 eV. Its points began at r²SCAN+rVV10's, and it had no search of its own for other sites or paths.", "RPBE": "Converged in the same way at its own lattice constant (+1.4%), with a cutoff of 420 eV. Its points began at r²SCAN+rVV10's, and it had no search of its own for other sites or paths.", "search": "The learned potential PET-MAD-S v1.6.0 and then PET-OMAD-S v1.0.0, corrected to this case's 12 r²SCAN+rVV10 points, proposed the structures. From 6 unlike places it found 1 site and traced 2 paths between sites, and 6 exchanges with one surface atom, of which DFT followed the lowest if it came within about 0.6 eV of the hops. Every energy here is DFT's, but which sites a saddle joins, and the stability of each point in other directions, rest on that corrected potential. An exchange that DFT didn't follow can still end far below the adatom's lowest site.", "left_out": "The energies have no zero-point or thermal part, and no spin–orbit coupling. The cell is neutral, and the surface has no defects but those named."}, "known_errors": ["Against 87 measured barriers on flat faces, mostly of metals, r²SCAN+rVV10's median error is 26% (0.08 eV), more often too high than too low, which misses our mark of 20%. Between cases that share an adatom or a substrate and differ by over 0.1 eV, it has the right order in 169 of 186 pairs, with a mean error of 47% of the mean difference. The measurements have errors too, and those of different laboratories sometimes differ severalfold. On the 67 that all three have, the median errors are 25% in r²SCAN+rVV10, 26% in PBEsol and 19% in RPBE.", "Against 26 measured adsorption energies of metal atoms, nearly all on metals, r²SCAN+rVV10's median error is 26% (0.53 eV; always guessing the measured median gives 15%), and it binds too strongly in 21. That misses our mark of 10%.", "A harder search from other starts, begun on another potential, was made for 24 random cases of this sort. It changed none of 31 barriers by over 0.03 eV, and 2 more had a value in only one of the searches. Rearranged structures are only met by chance, and it met one over 0.1 eV below the usual search's lowest in 1 of those cases. In one its lowest site was 1.6 eV (20%) higher.", "In 15 random cases on flat metals, two more layers with a finer k-mesh and more vacuum changed barriers by a mean of 0.01 eV (2% of their mean size) and at most 0.03 eV, and adsorption energies by a mean of 0.04 eV (1% or less of their mean size) and at most 0.14 eV. In 1 case the larger cell gave no barrier. In one more the two cells' lowest sites were unlike structures, 2.8 eV apart.", "In 11 random cases on flat metals, a wider cell changed barriers by a mean of 0.01 eV (3% of their mean size) and at most 0.07 eV, and adsorption energies by a mean of 0.04 eV (1% of their mean size) and at most 0.11 eV. In one more the two cells' lowest sites were unlike structures, 1.1 eV apart."], "meanings": "An adsorption energy is from the clean slab and the free atom, and is negative where the atom binds. A barrier for hopping is the highest saddle on the lowest route that was found from the adatom's lowest site to a copy of it, less that site's energy. A structure counts as rearranged, and not as a site, if an atom of the slab has left its place, or if the adatom lies over 2 Å below where it would touch the slab from above (by covalent radii).", "energies_eV": {"barrier for hopping, in the easiest direction": {"r²SCAN+rVV10": 0.177, "PBEsol": 0.204, "RPBE": 0.139}, "adsorption energy": {"r²SCAN+rVV10": -2.013, "PBEsol": -1.841, "RPBE": -1.206}}, "agreement_between_methods": ["The barrier for hopping spans 0.065 eV among these 3 methods, or 37% of their mean size.", "The adsorption energy spans 0.807 eV among these 3 methods, or 48% of their mean size.", "They agree on the sign of each energy that more than one of them gives."], "rates_per_second": {"about": "At 25, 100, 250 and 400 °C, for crossing one copy of that saddle from the site that its barrier counts from, by transition-state theory with no tunnelling or recrossing. Every method takes r²SCAN+rVV10's prefactors, which treat the adatom alone, on a held slab, as a quantum harmonic oscillator. The prefactors haven't been checked against measurements, and an error of 0.1 eV in a barrier changes a rate 49-fold at 25 °C and 5.6-fold at 400 °C.", "hopping, in the easiest direction": {"prefactor": "8.8e11, 8.8e11, 8.8e11, 8.8e11 (from vibrations of 0.7, 3.2 and 4.7 THz at the site, and 2.6 and 4.9 THz across the saddle)", "note": "The barrier is under 3 kT from 400 °C in RPBE. The motion is then no longer by separate hops, and the rate is only a scale.", "r²SCAN+rVV10": "8.9e8, 3.6e9, 1.7e10, 4.1e10", "PBEsol": "3.1e8, 1.5e9, 9.5e9, 2.6e10", "RPBE": "3.9e9, 1.2e10, 4.0e10, 8.0e10", "fastest_over_slowest": "13, 7.5, 4.2, 3.1"}}, "routes_in_r²SCAN+rVV10": {"barrier for hopping, in the easiest direction": "Routes of this height span the whole plane. On the corrected potential one of them has 1 move, of 2.9 Å, and advances by (-2.9, 0.0) Å."}, "sites_and_saddles_in_r²SCAN+rVV10": {"lowest site": {"place": "a long bridge (the lattice's own site)", "nearest_neighbours_A": "2 Ta at 2.65, 1 Ta at 2.98, 1 Ta at 3.05", "height_over_the_clean_slab's_outermost_atom_A": 1.99, "most_displaced_atom_of_the_slab": "Ta, by 0.09 Å", "adatom's_Bader_charge_e": -0.23, "adatom's_Hirshfeld_moment_muB": 0.0, "change_in_the_work_function_eV": -0.26, "atoms_around_the_adatom_A": "Zn 0.00 0.00 0.00; Ta -0.96 -1.45 -2.00; Ta 1.04 1.39 -2.00; Ta -1.84 1.30 -1.95; Ta 1.92 -1.35 -1.95; Ta 0.04 -0.03 -4.20"}, "saddle of the hop": {"energy_over_the_lowest_site_eV": 0.177, "place": "a short bridge", "nearest_neighbours_A": "2 Ta at 2.63", "height_over_the_clean_slab's_outermost_atom_A": 2.13, "most_displaced_atom_of_the_slab": "Ta, by 0.09 Å", "adatom's_Bader_charge_e": -0.17, "adatom's_Hirshfeld_moment_muB": 0.0, "change_in_the_work_function_eV": -0.35, "adatom's_rough_share_of_the_motion_along_the_path": 0.98, "atoms_around_the_adatom_A": "Zn 0.00 0.00 0.00; Ta 0.53 -1.40 -2.17; Ta -0.53 1.40 -2.17; Ta -2.35 -1.31 -2.06; Ta 2.35 1.31 -2.06; Ta 3.37 -1.35 -2.10; Ta -3.38 1.35 -2.10"}}, "clean_surface": {"work_function_eV": {"r²SCAN+rVV10": 4.99, "PBEsol": 4.88, "RPBE": 4.65}, "top_layer's_d_band_centre_from_the_Fermi_level_eV": {"r²SCAN+rVV10": {"Ta": 1.23}}}, "free_atom": {"moment_muB": {"r²SCAN+rVV10": 0.0, "PBEsol": 0.0, "RPBE": 0.0}}, "run_times": ["r²SCAN+rVV10 relaxation of a bulk metal in the DFT code (1 atoms): 12 s on 8 vCPUs (AMD EPYC).", "r²SCAN+rVV10 relaxation of a clean slab (64 atoms): 846 s on 16 vCPUs (AMD EPYC).", "search for sites and paths on the learned potential PET-MAD-S v1.6.0 (65 atoms): 159 s on 8 vCPUs (AMD EPYC).", "r²SCAN+rVV10 single points that steer the search in the DFT code, 2 runs (65 atoms): 102 to 548 s each on 16 vCPUs (AMD EPYC 9755, Intel Xeon 6975P-C).", "search for sites and paths on the learned potential PET-OMAD-S v1.0.0, corrected to the DFT points so far, 2 runs (65 atoms): 147 to 280 s each on 8 vCPUs (AMD EPYC, Intel Xeon).", "r²SCAN+rVV10 points that settle a minimum, and its search for lower states, in the DFT code (65 atoms): 6,035 s on 16 vCPUs (Intel Xeon).", "r²SCAN+rVV10 points that settle a saddle, and its search for lower states, in the DFT code (65 atoms): 3,026 s on 16 vCPUs (Intel Xeon).", "r²SCAN+rVV10 single point of a clean slab, with the search for lower states, in the DFT code (64 atoms): 767 s on 16 vCPUs (AMD EPYC).", "r²SCAN+rVV10 states of a free atom in the DFT code (1 atoms): 23 s on 8 vCPUs (AMD EPYC).", "r²SCAN+rVV10 single points for the adatom's vibrations in the DFT code, 2 runs (65 atoms): 533 to 770 s each on 16 vCPUs (Intel Xeon).", "PBEsol relaxation of a bulk metal in the DFT code (1 atoms): 8 s on 8 vCPUs (AMD EPYC).", "PBEsol relaxation of a clean slab, 2 runs (64 atoms): 30 to 420 s each on 16 vCPUs (AMD EPYC).", "PBEsol single point of a clean slab, with the search for lower states, in the DFT code (64 atoms): 391 s on 16 vCPUs (AMD EPYC).", "PBEsol states of a free atom in the DFT code (1 atoms): 11 s on 8 vCPUs (AMD EPYC).", "PBEsol points that settle a minimum, and its search for lower states, in the DFT code (65 atoms): 569 s on 16 vCPUs (AMD EPYC).", "PBEsol points that settle a saddle, and its search for lower states, in the DFT code (65 atoms): 719 s on 16 vCPUs (AMD EPYC).", "RPBE relaxation of a bulk metal in the DFT code (1 atoms): 9 s on 8 vCPUs (AMD EPYC).", "RPBE relaxation of a clean slab, 2 runs (64 atoms): 38 to 529 s each on 16 vCPUs (AMD EPYC).", "RPBE single point of a clean slab, with the search for lower states, in the DFT code (64 atoms): 413 s on 16 vCPUs (AMD EPYC).", "RPBE states of a free atom in the DFT code (1 atoms): 7 s on 8 vCPUs (AMD EPYC).", "RPBE points that settle a minimum, and its search for lower states, in the DFT code (65 atoms): 718 s on 16 vCPUs (AMD EPYC).", "RPBE points that settle a saddle, and its search for lower states, in the DFT code (65 atoms): 3,386 s on 16 vCPUs (Intel Xeon)."]}